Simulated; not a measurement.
{"formula": "ZnS", "space_group": "P6_3mc", "property": "point defect", "of": {"defect": "N on S's site"}, "method": {"name": "r²SCAN supercell at one k-point, searched from several starting structures in PBEsol, corrected for its size, and set against HSE06's band edges", "program": "VASP 6.6.1, with our DFT code for the band edges and the permittivity, and pydefect 0.10.1 for the correction", "known_error": "Twenty-four acceptors' levels were 0.26 eV from measured ones on average, and mostly too deep, and localised holes were up to 0.8 eV too deep; formation energies were 0.5 eV off for Schottky and Frenkel pairs, nearly all in halides, and a like calculation of neutral oxygen vacancies was 0.8 eV off."}, "notes": ["Charges from +3 to −1 were calculated, in a supercell of 48 atoms whose images lie 9.8 Å apart. There, at one mean-value k-point, away from Γ, VASP relaxed 25 defect structures with PBEsol, and then, with r²SCAN, the best at each charge that the defect held. A relaxation stops, often at its first step in the second functional, once it is predicted to gain under 4 meV more in the first or 8 meV in the second, and that gain is counted. One that runs out of steps may have up to 50 meV left. The size correction (after Kumagai and Oba) uses a static permittivity of 8.2 to 8.8 by axis.", "The remaining notes are on the crystal's structure and ground state.", "The gap in r²SCAN is typically 20 to 30% too narrow, by our tests."], "caution": "Some of these results are doubtful; see the notes after them.", "values": {"host_band_gap_eV": 3.44, "stable_charges": [0, -1], "further_charges_may_be_stable": true, "transition_levels": [{"charges": "0/-1", "above_valence_band_eV": null, "below_conduction_band_eV": null}], "formation_energy_with_fermi_level_at_valence_band_top_eV": {"+1": 2.89, "0": null, "-1": 3.2}, "formation_energy_with_fermi_level_in_mid_gap_eV": 1.48, "growth_for_these_energies": {"favours_the_defect": "most", "chemical_potentials_from_elements_at_0_K_eV": {"N": -1.03, "S": -1.96}, "in_equilibrium_with": ["N₂ gas at 1000 K and 1 bar", "elemental Zn"]}, "unpaired_electrons": {"0": 1, "-1": 0}}, "structure": {"cell": {"a": 3.806, "c": 6.245}, "sites": [["Zn", "2b", "1/3", "2/3", 0], ["S", "2b", "1/3", "2/3", 0.3743]], "relaxed_in": "r²SCAN", "starting_structure": "a measured one from the Crystallography Open Database"}, "ground_state": {"method": "r²SCAN", "program": "our DFT code", "energy_above_hull_meV_per_atom": 0, "magnetic_order": "none"}, "notes_on_the_results": {"notes": ["Aligned by the mean electrostatic potential, HSE06's valence-band top lies 0.46 eV below r²SCAN's, and its conduction-band bottom 0.19 eV above r²SCAN's, whose gap is 2.79 eV with the supercell's settings. Unless it is said below, a deep level stays put while those edges move, so its depth changes by that edge's shift.", "With r²SCAN, VASP also ran the states that are stable or nearly so in a larger supercell, of 96 atoms whose images lie 12.5 Å apart, but at a charge of 0, a carrier that was held in the first cell didn't stay localised there. So they all keep the first cell's energies, of which that state's is less sure than usual. In the larger cell the trapped hole kept 22% of its orbital on its leading atom, against 31% in the first. So it isn't settled that the hole traps itself, and its trapped structure may come from the first cell's small size.", "It isn't known whether the defect can turn positive.", "At a charge of −1, it has 4 Zn at 1.96 Å, where S had 4 Zn at 2.33 Å. At a charge of 0 the defect has the localised hole. 31% of its orbital is on one N, with 9% on one Zn nearby. The N's 4 bonds to Zn, of 1.96 Å, lengthen by between 0.03 and 0.22 Å.", "At a charge of +1 it or the atoms near it can rearrange, but the best such structure that was found misses being stable by 0.07 eV where it comes nearest: it has 1 S at 1.83 Å and 3 Zn at 2.00 to 2.04 Å, where S had 4 Zn at 2.33 Å (of which 1 Zn is now 3.99 Å away), and lies 1.1 Å off the site, and one S atom has moved 1.0 Å towards the defect's site.", "The following capture's numbers are only for information, and aren't settled, since the energy of one of its two charges isn't. At a charge of 0 the defect can capture an electron from the conduction-band bottom, which frees 3.06 eV. The atoms then move, by 1.7 amu^½ Å in mass-weighted distance, and give 0.41 eV to phonons, so the emission peaks at 2.65 eV. Of that relaxation, 0.12 eV is the correction for the cell's size, mostly for the ions' polarisation beyond it. The motion and its forces are only those within the cell. By the forces that set off that motion, the phonons' mean energy is 35 meV, and so the Huang–Rhys factor is 12. That makes the band 0.28 eV wide at half its height in the cold, and 0.37 eV at 300 K. The two states' parabolas cross 4.3 eV up, which is the classical barrier to capture without light. Any error in HSE06's gap passes into these energies.", "These further numbers aren't settled. A state at a charge of +2 isn't counted, since this method can't put a further, loosely held hole on the same footing as the trapped first one. If it is counted, then by r²SCAN's own states, at +3, +2, +1, 0 and −1, without the trapped one, (+2/+1) lies 0.11 eV above the valence-band top.", "At a charge of 0 the hole was trapped only in the first supercell, so it may be shallow, and that charge's energy and levels aren't settled.", "These numbers aren't settled, and are only for information. With the Fermi level at the valence-band top, the formation energy came out at 2.82 eV at a charge of 0. A localised carrier's energy is from an orbital of the distorted cell without it, and moves with its band edge from r²SCAN to HSE06. Counted from the valence-band top, the runs put the level (0/−1) at 0.38 eV.", "N₂ is taken as no richer than at 1000 K and 1 bar, and all else is at 0 K. With the Fermi level less than 0.24 eV below the conduction-band bottom its energy is below zero, so it would form until it had pushed the Fermi level back.", "Only the nearest neighbours are listed, so longer bonds may be left out. HSE06 often makes so wide a gap too narrow, by a few tenths of an eV or, in the widest, by over 2 eV, so levels may lie further from one edge or both than is given, and one just inside the true gap may be missed. The edges' error also passes into the formation energies of charged states, and of those with a shallow or localised carrier.", "Another form of this crystal is 3 meV per atom lower, so this one may be unstable to a distortion that this supercell can't hold."]}, "run_times": {"this_property": ["Our DFT code, r²SCAN single point (4 atoms, 144 k-points): 4 s on 4 vCPUs (Intel Xeon 6975P-C).", "Our DFT code, HSE06 single point (4 atoms, 144 k-points): 5 s on 16 vCPUs (AMD EPYC).", "Our DFT code, r²SCAN single point with band energies (4 atoms, 320 k-points, bands at 4 k-points): 2 s on 4 vCPUs (AMD EPYC 9R45).", "Our DFT code, r²SCAN DFPT Γ-point phonons, permittivity and Born charges with their ground state (4 atoms, 245 k-points, further k-points of its own for the field's response): 39 s on 4 vCPUs (Intel Xeon Platinum 8488C).", "pydefect, finite-size charge corrections, 33 runs: 2 to 5 s each on 4 vCPUs, summing to 85 s.", "Its runs, timed or not, include those on the perfect crystal, and any on an element, but not those behind its hull of competing phases."]}}